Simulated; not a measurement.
{"material": "amorphous Si₆₄Ca₂₃Zr₁₃ oxynitride with 44% N", "nominal_atomic_percent": {"Ca": 9.38, "N": 26.05, "O": 33.15, "Si": 26.11, "Zr": 5.3}, "how_its_cells_were_made": "The learned potential PET-MAD-S 1.6 cooled 6 melts of about 100 atoms (starting temperature 3600 to 4200 K) at 80 to 92 K/ps, with its pressure corrected to DFT's, to 45% of their starting temperature, and then to 300 K in a few ps. VASP, in r²SCAN+rVV10 without spin, then relaxed each glass's atoms and volume at 0 K. Springs kept the hot anions from pairing. So fast a quench leaves more disorder than a real glass has, and the composition may really crystallise or unmix.", "cell": "Number 6 of 6. One cell's values scatter about the glass's.", "atoms_in_the_cell": {"Ca": 9, "N": 26, "O": 32, "Si": 25, "Zr": 6}, "structure": {"method": "A learned potential's quench, last relaxed in r²SCAN+rVV10 by our DFT code.", "cubic_cell_side_angstrom": 10.763, "positions_angstrom": {"Ca": [[1.31, 6.17, 3.97], [7.71, 9.85, 2.76], [2.38, 3.31, 5.21], [1.66, 10.48, 2.91], [1.71, 2.81, 0.19], [5.26, 2.9, 2.92], [7.36, 5.63, 8.06], [3.89, 7.13, 7.45], [4.9, 8.35, 1.24]], "N": [[7.87, 6.1, 1.9], [8.27, 3.77, 0.47], [5.73, 0.6, 1.87], [10.02, 8.97, 9.9], [3.76, 6.91, 10.15], [5.15, 5.35, 2.02], [7.85, 2.02, 8.35], [8.71, 1.66, 5.73], [6.51, 10.75, 9.8], [0.54, 1.32, 4.45], [6.98, 5.42, 4.37], [5.17, 1.3, 7.73], [9.18, 10.17, 4.77], [9.48, 3.8, 7.65], [9.14, 7.39, 4.01], [5.9, 7.77, 3.33], [2.38, 10.13, 5.45], [1.76, 8.84, 0.51], [10.29, 10.15, 1.8], [7.62, 10.29, 7.37], [8.83, 1.54, 2.84], [1.99, 10.43, 8.97], [2.27, 1.53, 6.75], [7.19, 7.95, 5.71], [5.09, 9.06, 6.47], [10.65, 0.06, 6.99]], "O": [[4.8, 4.0, 8.76], [5.8, 10.17, 4.34], [0.01, 6.05, 8.1], [0.03, 4.2, 10.14], [3.73, 9.64, 2.73], [5.05, 2.06, 10.45], [0.73, 8.4, 4.55], [2.94, 2.27, 9.11], [8.9, 0.85, 10.75], [10.56, 2.32, 1.2], [7.22, 8.73, 0.85], [9.08, 6.15, 10.1], [3.24, 4.29, 0.79], [9.85, 8.36, 6.59], [0.66, 4.87, 5.77], [3.05, 7.31, 5.07], [7.05, 3.78, 6.45], [10.26, 5.25, 2.74], [4.11, 1.21, 4.08], [8.91, 5.87, 6.25], [1.05, 6.5, 10.37], [0.49, 1.86, 9.1], [2.7, 4.49, 3.34], [4.83, 3.74, 4.95], [1.82, 8.09, 7.14], [6.94, 7.96, 8.49], [2.13, 0.73, 0.86], [2.61, 6.64, 1.83], [5.51, 5.79, 6.68], [6.62, 5.73, 10.23], [10.32, 7.56, 1.56], [4.15, 10.18, 10.7]], "Si": [[10.62, 5.7, 9.68], [5.95, 4.66, 5.62], [9.61, 1.11, 4.32], [9.7, 0.88, 1.4], [6.37, 6.19, 2.91], [8.3, 2.82, 6.92], [8.04, 6.61, 5.1], [10.73, 8.93, 0.69], [1.82, 1.27, 8.39], [6.73, 8.8, 7.11], [2.33, 7.22, 0.26], [7.95, 5.42, 0.32], [6.74, 0.76, 8.32], [2.49, 10.3, 10.61], [3.44, 5.22, 2.14], [4.77, 0.01, 3.12], [1.15, 0.57, 5.87], [4.55, 2.4, 8.9], [9.4, 6.65, 2.5], [2.09, 8.48, 5.57], [5.79, 8.53, 4.84], [5.4, 0.52, 0.2], [10.26, 5.07, 6.87], [9.9, 8.63, 5.0], [8.99, 0.06, 6.41]], "Zr": [[4.19, 0.28, 6.07], [7.9, 9.23, 9.94], [9.25, 3.55, 2.16], [4.71, 5.16, 10.41], [0.37, 9.14, 8.16], [9.45, 2.59, 9.63]]}}, "density": {"method": "The volume that VASP's r²SCAN+rVV10 gave after the learned potential's quench.", "known_error": "It was 4% from the measured density (root mean square) in 45 oxide glasses and dense films.", "g_per_cm3": 3.31}, "thermal_conductivity": {"method": "Calculated by the harmonic theory of Allen and Feldman, in r²SCAN+rVV10 without spin, by our plane-wave PAW DFT code. That relaxed the cell's atoms again at its volume, to 0.003 eV/Å, and found its force constants by perturbation theory, at 500 eV and Γ. They were interpolated to 4×4×4 wavevectors, with the long-ranged forces of the Born charges. A mode's diffusivity sums its couplings to the others by the heat flux, and we gave that sum's delta function a Gaussian's standard deviation of 1.5 meV, which is four spacings of the lower half of the modes. The modes have Bose–Einstein statistics, and the structure is frozen at every temperature. Anharmonicity, the long free paths of sound waves, any electrons' heat and a film's interfaces are left out.", "known_error": "It usually reads low, and it failed its check on films. For about 55 bulk oxide glasses at room temperature, it gave a median 0.8 of the measured value, and 0.65 to 1.1 for eight in ten. About a quarter of those were measured as diffusivities, which we multiplied by our own heat capacities. For 19 oxide and nitride films the median was 0.8 too, but that range was 0.5 to 1.6, and it predicted the changes between one laboratory's films no better than assuming none. In–Zn and In–Ga–Zn oxides read 0.45 to 0.75, and no oxide of Hf or Zr could be checked. Other temperatures are nearly unchecked, and the cold values can be much lower still, as Si₃N₄'s was at 100 K.", "cautions": ["Some of these results are doubtful; see the notes after them."], "at_300_k_w_per_m_k": 0.895, "along_x_y_and_z_at_300_k_w_per_m_k": [0.876, 0.864, 0.946], "by_temperature_w_per_m_k": {"100 K": 0.436, "150 K": 0.615, "200 K": 0.739, "250 K": 0.829, "300 K": 0.895, "400 K": 0.985, "500 K": 1.04, "600 K": 1.07}, "notes_on_the_results": {"cautions": ["In this cell, some interpolated modes away from Γ are imaginary, and are left out.", "In this cell, halving or doubling the Gaussian changes the value at 100 K by 10%."]}}, "dielectric_response": {"method": "Perturbation theory in r²SCAN+rVV10 by our DFT code, on a shifted 2×2×2 mesh, with the ions' part from the harmonic modes at Γ. One soft mode can dominate that part in a cell.", "known_error": "These weren't themselves checked against measurements. In 356 oxide cells both constants were a median 2% above those of a method in VASP, whose static constant erred by about 25% against measured oxides. That one was 1.6 to 1.8 times too high for five of nine films with much La or Zr, and only 0.4 to 0.6 of the four highest measured constants, those of Nb₂O₅, SrTa₂O₆, LaLuO₃ and a bismuth borate.", "electronic_dielectric_constant": 3.64, "static_dielectric_constant": 12.1, "mean_born_charges_e": {"Ca": 2.5, "N": -2.44, "O": -2.03, "Si": 3.21, "Zr": 4.29}}, "run_times": ["r²SCAN+rVV10 relaxation, perturbation theory with a field and Allen–Feldman sums in our DFT code (98 atoms): 423 s on 16 vCPUs (AMD EPYC)."]}